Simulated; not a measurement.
{"formula": "Cu2CdSnSe2S2", "space_group": "Fmm2", "property": "Bader charges", "method": {"name": "r²SCAN, with Bader's analysis of the density", "program": "our DFT code", "known_error": "In our tests on over 100 crystals, our DFT code's and VASP's mean charges of an element differed by 0.01 e in the median, and by about 0.3 e at most, in perchlorates, where our DFT code's match a calculation with all the electrons."}, "notes": ["A Bader charge is not an oxidation state: in a salt it's usually smaller, and in an alloy it also counts how the atoms share the space.", "Our own script averages the atoms' charges, and gives any maximum of the density on a bond between two like atoms of a non-metal or metalloid to those atoms.", "The values leave out spin–orbit coupling.", "The remaining notes are on the crystal's structure and ground state.", "The ground state's two gaps alone don't show whether spin–orbit coupling has inverted the bands.", "r²SCAN puts Cu's and Ag's filled d levels too high, so such a compound's gap is typically 0.6 to 1.1 eV too narrow, and can close."], "values": {"mean_charges_e": {"Cu": 0.48, "Cd": 0.86, "Sn": 1.36, "Se": -0.72, "S": -0.87}, "mean_basin_volumes_Å3": {"Cu": 14.9, "Cd": 20.7, "Sn": 20.5, "Se": 29.8, "S": 25.9}}, "structure": {"cell": {"a": 8.08, "b": 8.071, "c": 11.194}, "sites": [["Cu", "8b", 0.25, 0.25, 0], ["Cd", "4a", 0, 0, 0.2282], ["Sn", "4a", 0, 0, 0.7345], ["Se", "8d", 0.2464, 0, 0.8776], ["S", "8c", 0, 0.2393, 0.5976]], "relaxed_in": "r²SCAN", "starting_structure": "a calculated one from the Open Quantum Materials Database"}, "ground_state": {"method": "r²SCAN", "program": "our DFT code", "energy_above_hull_meV_per_atom": 20, "magnetic_order": "none"}, "run_times": {"this_property": ["Our DFT code, r²SCAN single point with Bader charges (8 atoms, 200 k-points): 22 s on 4 vCPUs (AMD EPYC)."]}}